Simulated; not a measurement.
{"formula": "LaAuAl", "space_group": "Pnma", "property": "surface energy and work function", "of": {"face": "(1 0 1)", "termination": "La, with LaAu at 0.17 Å beneath it as cut"}, "method": {"name": "r²SCAN on a slab", "program": "dft", "known_error": "In our r²SCAN tests, work functions were 0.2 eV too low on average and up to 0.7 (37 faces of 16 crystals), and five elements' mean surface energies within 21% of measurement; compounds' are untested."}, "notes": ["The surface stress is rough: in our test on one face of a metal, it went from 0.8 to 1.9 N/m with the mesh and the thickness.", "The cut breaks 11.8 La–Al (3.38 to 3.48 Å), 11.8 La–Au (3.14 to 3.48 Å), 11.8 La–La (3.75 to 3.97 Å) and 3.9 Au–Al (2.71 Å) bonds per nm², for the two new faces together.", "The slab is bare and stoichiometric. A learned potential (PET-OMat) chose its cut and starting positions, from which r²SCAN relaxed it. A reconstruction may have been missed, and no other thickness was tried.", "The values leave out spin–orbit coupling.", "The remaining notes are on the crystal's structure and ground state.", "A real form can lie above another if it is made at high pressure or temperature. DFT can also misrank two forms, as r²SCAN puts rutile above anatase, and hcp Co above bcc."], "structure": {"cell": {"a": 7.731, "b": 4.67, "c": 7.696}, "sites": [["La", "4c", 0.0134, 0.25, 0.1903], ["Au", "4c", 0.3065, 0.25, 0.9081], ["Al", "4c", 0.1706, 0.25, 0.5832]], "relaxed_in": "r²SCAN", "starting_structure": "a calculated one from the Materials Project", "slab": {"atoms": 24, "thickness_A": 10.9, "surface_cell": {"a": 4.67, "b": 10.91, "gamma": 90.0}}}, "values": {"surface_energy_J_per_m2": 0.82, "work_function_eV": 2.57, "tensile_surface_stress_averaged_over_directions_N_per_m": 1.1, "outer_atoms_move_out_from_slab_middle_A": {"La": -0.11}}, "ground_state": {"method": "r²SCAN", "program": "dft", "energy_above_hull_meV_per_atom": 23, "magnetic_order": "none"}, "notes_on_the_results": {"notes": ["The remaining notes are on the crystal's structure and ground state.", "The crystal lies 23 meV per atom above another structure of this formula, one from OQMD in space group Imm2."]}, "run_times": {"this_property": ["The learned potential PET-OMat, first guess at the structure, which DFT may not use (12 atoms): 12 s on 4 vCPUs (Intel Xeon).", "The learned potential PET-OMat, screening and relaxations of candidate slabs, 3 runs (at most 112 atoms): from 46 s (1 face) to 4.3 min (15 faces) on 16 vCPUs (Intel Xeon), summing to 5.9 min.", "r²SCAN relaxation in a fixed cell, 4 runs (24 atoms, cell with vacuum): from 39 s (40 k-points, 4 steps) to 92 s (40 k-points, 6 steps) on 16 vCPUs (AMD EPYC), summing to 4.1 min.", "r²SCAN single point, 7 runs: from 16 s (12 atoms, 756 k-points) to 85 s (24 atoms, 96 k-points, cell with vacuum) on 16 vCPUs (AMD EPYC), summing to 5.3 min.", "Together these used 4.1 vCPU-hours.", "These runs were for 4 cuts of its faces together."]}}